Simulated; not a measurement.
{"formula": "Ni2Rh2GeSi", "space_group": "P4mm", "property": "plasma frequency and Fermi velocity", "method": {"name": "r²SCAN", "program": "The DFT code and BoltzTraP2 26.3.1", "known_error": "In our tests on 28 metals, its plasma frequencies missed the measured ones by 13% in the median and were mostly too high, most of all in the magnets Fe and FeSn, at 1.7 and 2.6 times the measured."}, "notes": ["BoltzTraP2 interpolated the bands from 252 irreducible k-points. The sums over the Fermi surface are at 300 K, without spin–orbit coupling. The plasma frequency is Drude's, unscreened. All electrons are taken to have one mean free path λ, which isn't calculated. Correlations that make electrons heavier are left out."], "caution": "The crystal's structure or ground state is in some doubt; see the notes after the results.", "values": {"plasma_frequency_eV": 3.81, "rms_fermi_velocity_1e5_m_per_s": 3.13, "resistivity_times_mean_free_path_1e-16_ohm_m2": 11.2, "lowest_plasma_frequency_eV": 3.65, "highest_plasma_frequency_eV": 3.89, "resistivity_times_mean_free_path_along_best_axis_1e-16_ohm_m2": 11.1, "resistivity_times_mean_free_path_along_worst_axis_1e-16_ohm_m2": 11.6}, "structure": {"cell": {"a": 3.495, "c": 6.142}, "sites": [["Ni", "2c", 0.5, 0, 0], ["Rh", "1a", 0, 0, 0.3405], ["Rh", "1b", 0.5, 0.5, 0.6279], ["Ge", "1a", 0, 0, 0.7366], ["Si", "1b", 0.5, 0.5, 0.2475]], "relaxed_in": "r²SCAN", "starting_structure": "a calculated one from the Open Quantum Materials Database"}, "ground_state": {"method": "r²SCAN", "program": "dft", "energy_above_hull_meV_per_atom": 34, "magnetic_order": "none"}, "notes_on_the_results": {"notes": ["The plasma frequency is 3.89 eV in the ab plane and 3.65 along c, with a root mean square of 3.81. On their own k-mesh, these sums have 0.71 states per eV and atom at the Fermi level.", "The resistivity times λ is 11.1 × 10⁻¹⁶ Ω m² in the ab plane and 11.6 along c, with a harmonic mean of 11.2.", "The remaining notes are on the crystal's structure and ground state.", "Another structure of this formula, one built by analogy with a form of Mn₂Ni₂GeSi, in space group Pmc2_1, lies 32 meV per atom below the crystal."]}, "run_times": {"this_property": ["r²SCAN single point with band energies, 3 runs (6 atoms, 576 k-points): from 12 s (bands at 105 k-points) to 32 s (bands at 320 k-points) on 4 vCPUs, summing to 62 s.", "BoltzTraP2, band interpolation and Boltzmann transport, 2 runs (6 atoms, 5 bands): 5 s (105 irreducible k-points) and 7 s (252 irreducible k-points) on 4 vCPUs (AMD EPYC).", "Together these used 4.9 vCPU-minutes."]}}